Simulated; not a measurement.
{"formula": "Cs4Au6Se5", "space_group": "P31m", "property": "Mössbauer parameters", "of": {"nucleus": "197Au"}, "method": {"name": "r²SCAN+rVV10", "program": "dft", "known_error": "Those of linear gold(I) were 11 to 38% too small, and those of square-planar gold(III) up to 1.9 mm/s off, most of all where the measured one is near zero."}, "notes": ["Spin–orbit coupling is left out, which can move the gradients at and beside Au. In our tests it moved some heavy elements' by next to nothing, and Bi's in Bi₂Se₃ by over half.", "The line was fitted to shifts from −1.47 to +2.45 mm/s, so one outside that range may be further off.", "The remaining notes are on the crystal's structure and ground state.", "The gap in r²SCAN+rVV10 is typically 20 to 30% too narrow, by our tests.", "With spin–orbit coupling a gap in r²SCAN+rVV10 is usually too narrow, so it needn't be nearer the real one than the gap without."], "structure": {"cell": {"a": 10.563, "c": 5.198}, "sites": [["Cs", "1a", 0, 0, 0], ["Cs", "3c", 0.398, 0, 0.3135], ["Au", "6d", 0.1684, 0.7147, 0.7819], ["Se", "2b", "1/3", "2/3", 1.036], ["Se", "3c", 0.7498, 0, 0.5139]], "relaxed_in": "r²SCAN+rVV10", "starting_structure": "a calculated one, made by putting other elements into a structure from the Materials Project or the Crystallography Open Database and relaxing it with the learned potential PET-OMat"}, "values": {"sites": {"Au": {"isomer_shift_mm_per_s": null, "quadrupole_splitting_mm_per_s": -5.13, "Vzz_1e21_V_per_m2": -48.2, "asymmetry": 0.12, "Vzz_axis": "towards a neighbouring Se"}}}, "ground_state": {"method": "r²SCAN+rVV10", "program": "dft", "energy_above_hull_meV_per_atom": 3, "magnetic_order": "none"}, "notes_on_the_results": {"notes": ["The parameters are for atoms at rest. Velocities are for the γ ray of 77.3 keV. The splitting has the sign of eQVzz, for the ground level's tabulated quadrupole moment Q of +547 mb (Stone, IAEA, INDC(NDS)-0833, 2021).", "At Au the isomer shift comes out as +2.77 mm/s.", "By Löwdin's projections in the DFT code, Au's d orbitals hold 9.69 electrons, and dxy + dx²−y² − (dxz + dyz)/2 − dz² is +0.21, with z along the axis of Vzz. These counts move charge from anions to cations, so they compare only between sites with like neighbours, and to about 0.03 electron. A positive imbalance makes Vzz more positive, but uneven p orbitals, which aren't counted, often outweigh it.", "The isomer shift is against a source in Pt, from the density at the nucleus by a straight line that is fitted to the measured shifts of 12 sites. It misses those by nearly a fifth of their range, so the shift isn't given as a value."]}, "run_times": {"this_property": ["r²SCAN+rVV10 single point with electric field gradients (15 atoms, 112 k-points): 49 s on 4 vCPUs (Intel Xeon).", "r²SCAN+rVV10 single point (15 atoms, 112 k-points): 13 s on 16 vCPUs (AMD EPYC).", "Together these used 6.7 vCPU-minutes."]}}